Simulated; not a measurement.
{"formula": "LaRh2As2", "space_group": "I4/mmm", "property": "optical response and colour of a metal", "method": {"name": "r²SCAN", "program": "dft", "known_error": "In our tests on 21 metals, its reflectance near 633 nm missed the measured one by 4 percentage points in the median, but by 19 to 28 in copper, TiN and AuAl₂, and in an earlier test by 38 in VN."}, "notes": ["The spectrum is that of independent particles, without local fields or spin–orbit coupling. The free electrons' damping isn't calculated, but taken as 0.1 eV. The transitions between bands are smeared by 0.1 eV, and their lifetimes, which would smooth peaks and dips, are left out.", "A reflectance is a flat surface's at normal incidence, and the colour is that of its mirror reflection in daylight. They and ε are means over polarisations. The film is free-standing and has that mean ε, and the sunlight is AM1.5G. The sphere is far smaller than the wavelength, and a value for a range is a mean over photon energy.", "r²SCAN misplaces the f levels of La, so the transitions from or to them are unreliable.", "The lowest plasmon is taken as the first energy at which ε₁ rises through zero with an ε₂ under 2, or under 5 if that zero is sharp. The strongest peak of energy loss can lie far higher. Over 8 eV ε₁ often grazes zero, so the plasmon can be many eV wide, and another zero could have counted. Its energy hasn't been tested against measurement."], "caution": "The crystal's structure or ground state is in some doubt; see the notes after the results.", "values": {"unscreened_plasma_energy_of_free_electrons_eV": 4.29, "least_unscreened_plasma_energy_over_polarisations_eV": 3.97, "polarisation_of_plasmon_and_onset": "along c", "lowest_plasmon_eV": 14.68, "interband_onset_eV": null, "reflectance_percent": {"450 nm": 46, "550 nm": 52, "633 nm": 51, "650 nm": 51}, "permittivity_at_633_nm": {"ε1": 0.18, "ε2": 15}, "interband_ε2": {"0.5 eV": 61, "0.75 eV": 43, "1 eV": 31, "1.25 eV": 25, "1.5 eV": 20, "2 eV": 15, "3 eV": 9.0, "5 eV": 8.3}, "colour_CIELAB": {"L*": 77, "a*": -1, "b*": 5, "C*": 5}, "sunlight_absorbed_by_an_opaque_piece_percent": 42, "daylight_through_a_10_nm_film_percent": 29, "width_of_hyperbolic_range_eV": 0.0, "absorption_of_a_small_sphere_in_water_um2_per_um3": {"400 to 700 nm": 21, "700 to 1350 nm": 5.9}, "mean_interband_ε2_from_800_to_2500_nm": 34}, "structure": {"cell": {"a": 4.05, "c": 11.646}, "sites": [["La", "2a", 0, 0, 0], ["Rh", "4d", 0, 0.5, 0.25], ["As", "4e", 0, 0, 0.3702]], "relaxed_in": "r²SCAN", "starting_structure": "a calculated one from the Alexandria database"}, "ground_state": {"method": "r²SCAN", "program": "dft", "energy_above_hull_meV_per_atom": 77, "magnetic_order": "none"}, "notes_on_the_results": {"notes": ["The free electrons' plasma energy is 4.29 eV (4.0 across c and 4.9 along c). The plasmon is given for light polarised along c, where the crystal conducts best. That polarisation's ε₁ first rises through zero at 2.75 eV, but with an ε₂ of 6.3 that is too damped to count as a plasmon. The lowest zero that is sharp, or has little loss, is the plasmon at 14.68 eV.", "Up to 8 eV, the mean ε₂ of the transitions between bands has a local peak of 11 at 3.8 eV. For light polarised along c, the ε₂ of the transitions between bands is already over 1 at 0.3 eV, the lowest energy that is looked at, so no onset is given. A clear window, in which it stays under 1 just above the plasmon, is looked for only where the plasmon lies under 5 eV.", "At 633 nm, by axis, ε is 3.7 + 17i across c and −6.9 + 12i along c. Depending on the polarisation, it reflects 47% across c and 60% along c, a contrast of 13 points.", "The absorption of a small sphere of it in water has no strong, clear peak between 0.5 and 5 eV, but rises to 54 μm² per μm³ by 5 eV. The sphere's plasmon needs ε₁ near −3.5 and a small ε₂.", "From 5.14 eV to 7.02 eV, ε₁ is negative for one polarisation and positive for another, and that is the widest of several such stretches. But to count as hyperbolic it has to be larger in size than ε₂ in both, and no such range is 0.05 eV wide. Within that stretch it comes nearest at 6.56 eV, where ε is 2.3 + 6.0i across c and −3.5 + 5.8i along c.", "The remaining notes are on the crystal's structure and ground state.", "The crystal lies 77 meV per atom above another structure of this formula, one from the Materials Project in space group P4/nmm."]}, "run_times": {"this_property": ["r²SCAN single point with independent-particle optics (5 atoms, 800 k-points, 400-point k-mesh for the optics, 89 bands, k·p interpolation between the k-points): 1.7 min on 4 vCPUs (Intel Xeon)."]}}